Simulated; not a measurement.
{"formula": "Zn3Ga4", "space_group": "R-3", "property": "plasma frequency and Fermi velocity", "method": {"name": "r²SCAN", "program": "The DFT code and BoltzTraP2 26.3.1", "known_error": "In our tests on 28 metals, its plasma frequencies missed the measured ones by 13% in the median and were mostly too high, most of all in the magnets Fe and FeSn, at 1.7 and 2.6 times the measured."}, "notes": ["BoltzTraP2 interpolated the bands from 10178 irreducible k-points. The sums over the Fermi surface are at 300 K, without spin–orbit coupling. The plasma frequency is Drude's, unscreened. All electrons are taken to have one mean free path λ, which isn't calculated. Correlations that make electrons heavier are left out."], "caution": "The crystal's structure or ground state is in some doubt; see the notes after the results.", "values": {"plasma_frequency_eV": 8.5, "rms_fermi_velocity_1e5_m_per_s": 11.4, "resistivity_times_mean_free_path_1e-16_ohm_m2": 8.17, "lowest_plasma_frequency_eV": 7.85, "highest_plasma_frequency_eV": 8.81, "resistivity_times_mean_free_path_along_best_axis_1e-16_ohm_m2": 7.73, "resistivity_times_mean_free_path_along_worst_axis_1e-16_ohm_m2": 9.22}, "structure": {"cell": {"a": 11.808, "c": 5.832}, "sites": [["Zn", "18f", 0.0403, 0.2396, 0.313], ["Ga", "3a", 0, 0, 0], ["Ga", "3b", 0, 0, 0.5], ["Ga", "18f", 0.0395, 0.2327, 0.8077]], "relaxed_in": "r²SCAN", "starting_structure": "a calculated one from the Alexandria database"}, "ground_state": {"method": "r²SCAN", "program": "dft", "energy_above_hull_meV_per_atom": 151, "magnetic_order": "none"}, "notes_on_the_results": {"notes": ["The plasma frequency is 8.81 eV in the ab plane and 7.85 along c, with a root mean square of 8.50. On their own k-mesh, these sums have 0.36 states per eV and atom at the Fermi level.", "The resistivity times λ is 7.73 × 10⁻¹⁶ Ω m² in the ab plane and 9.22 along c, with a harmonic mean of 8.17.", "The remaining notes are on the crystal's structure and ground state.", "Started from a learned potential's guess instead, DFT relaxes the crystal into another form, with space group R-3 and 17.11 Å³ per atom, which is 42 meV per atom lower, and which the energy above the hull doesn't count."]}, "run_times": {"this_property": ["r²SCAN single point with band energies, 17 runs (14 atoms, 224 k-points): from 12 s (bands at 62 k-points) to 2.7 min (bands at 1,128 k-points) on 16 vCPUs, summing to 17 min.", "BoltzTraP2, band interpolation and Boltzmann transport, 4 runs (14 atoms, 12 bands): from 20 s (62 irreducible k-points) to 25 s (1,128 irreducible k-points) on 4 vCPUs (Intel Xeon), summing to 89 s.", "BoltzTraP2, band interpolation and Boltzmann transport, 2 runs (14 atoms, 12 bands): 73 s (3,442 irreducible k-points) and 5.5 min (10,178 irreducible k-points) on 32 vCPUs (AMD EPYC).", "Together these used 8.3 vCPU-hours."]}}